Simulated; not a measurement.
{"formula": "Cs2K3TlI6", "space_group": "C2/m", "property": "orbital make-up of the electronic states", "method": {"name": "r²SCAN+rVV10, with Löwdin's projections of the states", "program": "our DFT code", "known_error": "In our tests on 61 crystals, our DFT code and VASP agreed within 0.05 eV on a centre and 1 point on a share nine times in ten, but another choice of orbitals often changes a share by 10 to 60% of itself, and typically moves a centre by 0.1 eV, or by 0.3 for an early metal's d and 0.7 for a metal's p."}, "notes": ["Our DFT code projects the states on free atoms' orbitals, made orthogonal by Löwdin's method, and our own script averages over energy, so counts and shares are approximate.", "A shell's centre is the mean energy of the middle 80% of its filled states, over all its element's atoms, and its marks are the means around their 10% and 90% points. Its count includes its share of the bonds, so a formally empty shell has one too.", "Energies are from the valence-band top, and states are counted down to −17 eV. A shell may have gaps between its marks, so its centre is a mean and needn't be a level. Weight in a distant band can pull a mark far out, and the centre too.", "The shares of the highest filled and the lowest empty state are means over any states that are degenerate with them. Those within 0.3 eV can differ, since a flatter band nearby can outweigh that state.", "The rest of the states lies in shells that aren't named, such as most elements' outer s, or in no orbital, as between the atoms. Most metals' empty p shells aren't projected on, so their neighbours' counts and shares take in part of that weight.", "The empty d shell of Cs isn't projected on, so the other atoms' shares take in part of that weight.", "These states are calculated without spin–orbit coupling, which would split Cs 5p, I 5p and Tl 6p.", "The remaining notes are on the crystal's structure and ground state.", "Without spin–orbit coupling, the gap in r²SCAN+rVV10 of a halide of Tl or Pb is typically about 10% too narrow.", "With spin–orbit coupling a gap in r²SCAN+rVV10 is usually too narrow, so it needn't be nearer the real one than the gap without."], "structure": {"cell": {"a": 22.336, "b": 5.072, "c": 10.295, "beta": 104.21}, "sites": [["Cs", "4i", 0.335, 0, 0.1686], ["K", "2a", 0, 0, 0], ["K", "4i", 0.3317, 0, 0.6631], ["Tl", "2c", 0, 0, 0.5], ["I", "4i", 0.1607, 0, 0.1003], ["I", "4i", 0.1655, 0, 0.5648], ["I", "4i", 0.493, 0, 0.7438]], "relaxed_in": "r²SCAN+rVV10", "starting_structure": "a calculated one from the Alexandria database"}, "values": {"filled_shells": {"Cs 5p": {"electrons_per_atom": 6.0, "centre_eV": -7.2, "lower_mark_eV": -7.3, "upper_mark_eV": -7.1}, "K 3p": {"electrons_per_atom": 6.0, "centre_eV": -12.59, "lower_mark_eV": -12.7, "upper_mark_eV": -12.5}, "Tl 6s": {"electrons_per_atom": 2.0, "centre_eV": -3.72, "lower_mark_eV": -4.2, "upper_mark_eV": -0.2}, "Tl 6p": {"electrons_per_atom": 0.9, "centre_eV": null, "lower_mark_eV": null, "upper_mark_eV": -0.8}, "I 5p": {"electrons_per_atom": 5.7, "centre_eV": -0.84, "lower_mark_eV": -1.4, "upper_mark_eV": -0.4}}, "shares_within_0.3_eV_of_the_valence_band_top_percent": {"I 5p": 81, "Tl 6s": 17, "the rest": 2}, "shares_within_0.3_eV_of_the_conduction_band_bottom_percent": {"Tl 6p": 68, "I 5p": 8, "the rest": 24}, "shares_of_the_highest_filled_state_percent": {"I 5p": 81, "Tl 6s": 17, "the rest": 1}, "shares_of_the_lowest_empty_state_percent": {"Tl 6p": 62, "I 5p": 5, "the rest": 33}}, "ground_state": {"method": "r²SCAN+rVV10", "program": "our DFT code", "energy_above_hull_meV_per_atom": 30, "magnetic_order": "none"}, "notes_on_the_results": {"notes": ["Part of Tl 6p lies far down, among the s bands, which pull its lower mark down to −11.0 eV, and can pull its centre too, which comes out at −2.34 eV, so neither is given as a value.", "The highest energy at which Cs 5p holds most of the states is −7.11 eV, and the next band begins 2.95 eV above that. The highest energy at which K 3p holds most of the states is −12.46 eV, and the next band begins 1.30 eV above that."]}, "run_times": {"this_property": ["Our DFT code, r²SCAN+rVV10 single point with density of states (12 atoms, 75 k-points, 726-point k-mesh for the density of states): 1.7 min on 16 vCPUs (Intel Xeon)."]}}